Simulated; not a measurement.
{"material": "Hf₂Ga₃ on AlN(000-1)", "family": "contacts to nitride semiconductors", "design": {"semiconductor": "AlN", "face": "(000-1)", "contact": "Hf2Ga3"}, "name": "Hf₂Ga₃ on AlN(000-1)", "semiconductor": "AlN", "semiconductor_face": "(000-1)", "contact": "Hf2Ga3", "contact_structure": "relaxed from COD 1522706", "contact_space_group": "Fdd2", "spin": "none, so any magnetic order is left out", "terminating_element": null, "segregated_element": null, "method": "Periodic cells of alternating semiconductor and contact, each with two interfaces and its own orientation of the contact, which takes the strain. The learned potential PET-MAD chose each cell's endings and arrangement. Our DFT code then relaxed all but the semiconductor's middle in r²SCAN (PAW, 480 eV). A barrier joins r²SCAN's Fermi level to the bulk's HSE06 band edges through the electrostatic potential in that middle, with spin–orbit coupling in the valence edge. It is the named face's, and the interface energy is the mean of that face's and the opposite one's. The interface energy is against the bulk semiconductor and the strained contact, whose strain energy is the learned potential's, at the chemical potentials given, which are in the middle of any range that is left free, and against the pure element for any added atoms. That with no reservoir has each cell at the potentials that favour it least, of those that the two crystals allow. A relaxation has settled once its forces are under 0.12 eV/Å and the next step promises under 0.03 eV, or once they are under 0.35 eV/Å and two steps have gained under 0.03 eV.", "check_against_measurements": {"summary": "This method failed its comparison with measurements on such contacts. Against published electron barriers of 13 contacts on GaN and AlN, it was 1.16 eV off (root mean square), though studies of n-type and p-type layers differ by more than that among themselves. Within one study, the difference between two contacts was 1.00 eV off, which is worse than the 0.42 eV of predicting none. AlGaN₂, BN, most compounds and interface energies are unchecked. That comparison came before the search was made to favour stoichiometric faces, and a rerun of most of its cases was still worse than predicting none. The calculated gaps of GaN and AlN are 3.15 and 5.61 eV, against a measured 3.43 (Liu et al., MRS Proceedings) and 6.02 (Physical Review B 82, 075208, 2010). So these values are this method's, and aren't known to be a real contact's.", "properties": {}}, "notes": ["on this polar face the barrier is rough, as the potential's slope in the semiconductor's middle is followed in a straight line to the face", "every interface is clean and at 0 K; the search lets the outer 3 to 4 Å of each crystal mix, which for a reactive metal can take up most or all of the contact, as that may be only 11 Å thick", "the search is short and can miss the lowest arrangement, and the barriers have no image lowering or band bending", "the k-mesh is shifted to leave out the zone's centre, so states at a band's very edge aren't sampled; a negative barrier means that the Fermi level lies in the band, and its size is rough", "VASP supplied the band edges' small steps from the k-mesh to the true extrema, and the spin–orbit shift", "in choosing the cells, any more or less N than a stoichiometric face has was priced at whichever end of the semiconductor's range of chemical potentials favours it least", "the search could add or remove outer atoms, so the element that meets the contact needn't be the one that usually ends this face"], "caution": "Some of these results are doubtful; see the notes after them.", "electron_barrier_eV": 2.92, "hole_barrier_eV": 2.69, "hse06_band_gap_eV": 5.61, "interface_energy_J_per_m2": 2.12, "interface_energy_with_no_reservoir_J_per_m2": 2.12, "values_are": "means over the cells", "cells_without_a_result": 0, "barrier_standard_error_eV": 0.27, "barrier_standard_error_is": "from the 0.27 eV by which such a contact's cells usually scatter", "chemical_potentials_against_the_elements_eV": {"Al": -1.63, "N": -1.63, "Hf": -0.7, "Ga": -0.47}, "cells": [{"contact_face": "(010)", "contact_strains_percent": [-0.5, -1.2], "area_angstrom2": 25.1, "formula": "Al27Ga12Hf8N27", "electron_barrier_eV": 2.92, "hole_barrier_eV": 2.69, "interface_energy_J_per_m2": 2.12, "rough_electron_barrier_at_the_opposite_face_eV": 2.29, "k_mesh": [6, 6, 1], "largest_force_eV_per_angstrom": 0.054, "relaxation_settled": true, "thickest_mixed_layer_angstrom": 2.0, "contact_atoms": 20, "contact_atoms_over_3.6_angstrom_from_the_semiconductors": 11, "structure_from_the_learned_potential": {"lattice_angstrom": [[4.659, 2.69, 0.0], [-4.659, 2.69, 0.0], [0.079, 1.095, 36.874]], "species": ["Ga", "Hf", "Ga", "Ga", "Al", "Hf", "Al", "Al", "N", "N", "N", "Al", "Al", "Al", "N", "N", "N", "Al", "Al", "Al", "N", "N", "N", "Al", "Al", "Al", "N", "N", "N", "Al", "Al", "Al", "N", "N", "N", "Al", "Al", "Al", "N", "N", "N", "Al", "Al", "Al", "N", "N", "N", "Al", "Al", "Al", "N", "N", "N", "Al", "Al", "Al", "N", "N", "N", "Ga", "Ga", "Hf", "Ga", "Hf", "Ga", "Hf", "Ga", "Ga", "Hf", "Ga", "Hf", "Ga", "Ga", "Hf"], "cartesian_positions_angstrom": [[-1.861, 2.266, -14.874], [1.517, 2.584, -14.071], [-0.838, 3.97, -12.841], [-0.755, 1.241, -12.723], [-3.195, 2.576, -12.687], [1.559, 2.724, -10.739], [-1.561, 2.688, -10.244], [-4.644, 2.688, -10.247], [-0.006, 3.579, -9.664], [1.56, 0.908, -9.66], [3.113, 3.583, -9.653], [0.011, 3.578, -7.733], [1.554, 0.914, -7.734], [3.095, 3.578, -7.729], [-4.657, 2.688, -7.193], [-1.553, 2.69, -7.192], [1.552, 2.69, -7.159], [-1.553, 2.689, -5.264], [0.002, -0.001, -5.265], [1.553, 2.69, -5.25], [1.553, 0.893, -4.693], [-1.55, 0.897, -4.694], [-0.003, 3.587, -4.693], [1.553, 0.897, -2.781], [-1.553, 0.897, -2.781], [0.0, 3.586, -2.781], [-1.553, 2.69, -2.193], [0.0, 0.0, -2.193], [1.553, 2.69, -2.193], [-1.553, 2.69, -0.294], [0.0, 0.0, -0.294], [1.553, 2.69, -0.294], [1.553, 0.897, 0.294], [-1.553, 0.897, 0.294], [0.0, 3.586, 0.294], [1.553, 0.897, 2.193], [-1.553, 0.897, 2.193], [0.0, 3.586, 2.193], [-1.553, 2.69, 2.781], [0.0, 0.0, 2.781], [1.553, 2.69, 2.781], [-1.553, 2.688, 4.673], [0.0, 0.003, 4.676], [1.556, 2.688, 4.676], [1.555, 0.895, 5.283], [-1.554, 0.898, 5.285], [-0.001, 3.585, 5.267], [-0.004, 3.584, 7.149], [-3.102, 3.586, 7.175], [-1.553, 0.899, 7.178], [0.003, 5.365, 7.768], [1.54, 2.697, 7.773], [-1.543, 2.696, 7.794], [0.01, 5.36, 9.642], [1.541, 2.698, 9.652], [-1.545, 2.696, 9.686], [3.106, 3.573, 10.195], [1.551, 0.906, 10.213], [0.004, 3.585, 10.404], [3.343, 3.38, 12.136], [1.258, 1.063, 12.167], [0.03, 3.614, 12.563], [-2.221, 2.264, 13.741], [2.288, 2.268, 14.492], [0.302, 4.954, 15.132], [-0.583, 2.274, 15.988], [-2.894, 3.595, 16.877], [1.738, 3.63, 16.993], [-0.633, 4.942, 17.939], [0.394, 2.039, 18.699], [-2.257, 2.457, 19.359], [2.432, 2.515, 20.32], [0.13, 3.878, 20.434], [0.067, 1.114, 21.506]]}, "structure_relaxed_in_r2scan": {"lattice_angstrom": [[4.659, 2.69, 0.0], [-4.659, 2.69, 0.0], [-0.075, 1.082, 36.89]], "species": ["Ga", "Hf", "Ga", "Ga", "Al", "Hf", "Al", "Al", "N", "N", "N", "Al", "Al", "Al", "N", "N", "N", "Al", "Al", "Al", "N", "N", "N", "Al", "Al", "Al", "N", "N", "N", "Al", "Al", "Al", "N", "N", "N", "Al", "Al", "Al", "N", "N", "N", "Al", "Al", "Al", "N", "N", "N", "Al", "Al", "Al", "N", "N", "N", "Al", "Al", "Al", "N", "N", "N", "Ga", "Ga", "Hf", "Ga", "Hf", "Ga", "Hf", "Ga", "Ga", "Hf", "Ga", "Hf", "Ga", "Ga", "Hf"], "cartesian_positions_angstrom": [[-1.701, 2.339, -14.86], [1.569, 2.616, -14.111], [-0.826, 4.045, -12.827], [-0.649, 1.3, -12.702], [-3.138, 2.544, -12.725], [1.561, 2.724, -10.77], [-1.561, 2.682, -10.288], [-4.651, 2.69, -10.287], [-0.011, 3.582, -9.663], [1.559, 0.907, -9.666], [3.11, 3.584, -9.644], [0.008, 3.574, -7.759], [1.553, 0.912, -7.761], [3.091, 3.576, -7.749], [-4.658, 2.687, -7.185], [-1.556, 2.689, -7.181], [1.548, 2.688, -7.152], [-1.555, 2.69, -5.272], [-0.001, -0.002, -5.274], [1.55, 2.688, -5.26], [1.551, 0.893, -4.683], [-1.552, 0.897, -4.685], [-0.004, 3.587, -4.683], [1.553, 0.897, -2.781], [-1.553, 0.897, -2.781], [0.0, 3.586, -2.781], [-1.553, 2.69, -2.193], [0.0, 0.0, -2.193], [1.553, 2.69, -2.193], [-1.553, 2.69, -0.294], [0.0, 0.0, -0.294], [1.553, 2.69, -0.294], [1.553, 0.897, 0.294], [-1.553, 0.897, 0.294], [0.0, 3.586, 0.294], [1.553, 0.897, 2.193], [-1.553, 0.897, 2.193], [0.0, 3.586, 2.193], [-1.553, 2.69, 2.781], [0.0, 0.0, 2.781], [1.553, 2.69, 2.781], [-1.552, 2.688, 4.681], [0.004, 0.003, 4.684], [1.559, 2.69, 4.684], [1.558, 0.897, 5.273], [-1.548, 0.898, 5.276], [0.002, 3.586, 5.256], [0.003, 3.586, 7.149], [-3.096, 3.586, 7.18], [-1.547, 0.901, 7.185], [0.01, 5.366, 7.75], [1.545, 2.698, 7.747], [-1.533, 2.699, 7.768], [0.016, 5.365, 9.649], [1.551, 2.699, 9.646], [-1.538, 2.694, 9.684], [3.11, 3.577, 10.156], [1.565, 0.91, 10.174], [0.013, 3.587, 10.36], [3.377, 3.398, 12.12], [1.277, 1.09, 12.144], [0.006, 3.617, 12.523], [-2.203, 2.279, 13.691], [2.282, 2.3, 14.536], [0.299, 4.867, 15.113], [-0.674, 2.266, 15.993], [-2.969, 3.586, 16.857], [1.668, 3.624, 17.003], [-0.701, 4.933, 17.916], [0.347, 2.016, 18.697], [-2.297, 2.467, 19.354], [2.371, 2.53, 20.309], [0.085, 3.899, 20.401], [0.01, 1.114, 21.504]]}}], "notes_on_the_results": {"notes": ["in its cell the two crystals have mixed, so the interface isn't abrupt: the barrier there is that of the mixed layer found, and not of the contact's own crystal and face, and the interface energy includes the heat of that reaction, as far as this thin cell and short search let it go"]}, "run_times": ["structure search with the learned potential PET-MAD (74 atoms): 272 s on 16 vCPUs (Intel Xeon).", "r²SCAN relaxation in our DFT code (74 atoms): 120 s on 16 vCPUs (Intel Xeon).", "r²SCAN single point in our DFT code (74 atoms): 282 s on 16 vCPUs (Intel Xeon)."]}